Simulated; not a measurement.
{"formula": "Rb2TlScF6", "space_group": "R-3", "property": "relaxed structure and formation energy", "method": {"name": "r²SCAN", "program": "our DFT code", "known_error": "On oxides and halides in our tests, it missed measured formation enthalpies by 0.07 eV per atom and volumes by 1% on average. Its competing phases and elements may have used any of our builds. Put on one zero, their energies agreed within 0.13 meV per atom in nine of ten, but about one magnetic run in fifty ended in another state."}, "notes": ["A learned potential took the relaxation's first steps, and DFT finished it. No distortion of lower symmetry was looked for, except any that an order of spins or orbitals brings, so the crystal may be unstable against one.", "The values with spin–orbit coupling rest on a further run, with no atom moved. All the others leave it out. In our tests on six compounds, our DFT code and VASP differed by 0.01 eV per atom on average in the coupling's effect on the formation energy.", "The hull is built from a list of measured and predicted phases of these elements, in the same method. Most of those were relaxed by a learned potential and then loosely by DFT, which in a few left the potential's cell as it was.", "In our tests the cohesive energies of 22 transition metals missed by 0.4 eV per atom on average, and a compound carries its elements' errors in proportion.", "Without spin–orbit coupling, which lowers free atoms of Tl, Pb, Bi and Po, the cohesive energy is too high.", "The formation energy is relative to bcc Rb, hcp Tl, hcp Sc (ferromagnetic in r²SCAN, unlike the real metal; the moments lower that metal by about 40 meV per Sc atom) and F₂ molecules.", "The gap of a halide in r²SCAN is typically 25 to 35% too narrow, by our tests.", "With spin–orbit coupling a gap in r²SCAN is usually too narrow, so it needn't be nearer the real one than the gap without."], "values": {"formation_energy_eV_per_atom": -3.317, "energy_above_hull_meV_per_atom": 17, "cohesive_energy_eV_per_atom": 4.6, "band_gap_eV": 5.44, "gap_is_direct": true, "least_direct_gap_eV": 5.44, "density_g_per_cm3": 4.6, "volume_Å3_per_atom": 19.3, "magnetic_order": "none", "formation_energy_with_spin_orbit_eV_per_atom": -3.298, "band_gap_with_spin_orbit_eV": 5.11, "least_direct_gap_with_spin_orbit_eV": 5.11, "dimensions_of_bonding": 3, "is_polar": false, "nearest_neighbours_Å": {"Sc–F": 2.02, "Tl–F": 2.7, "Rb–F": 2.81}, "neighbours": {"Rb": "9 F (3 at 2.81, 3 at 3.03 and 3 at 3.45 Å) [3 more F at 3.86 Å]", "Tl": "6 F at 2.70 Å [TlF₆ octahedron, angles 84 to 96°]", "Sc": "6 F at 2.02 Å [ScF₆ octahedron]", "F": "1 Sc at 2.02 Å, 1 Tl at 2.70 Å and 3 Rb (1 at 2.81, 1 at 3.03 and 1 at 3.45 Å)"}, "shortest_distances_of_other_pairs_Å": {"Rb–Sc": 3.71, "Rb–Tl": 3.93}, "lowest_mixture_of_other_formulas": [{"formula": "Rb2ScF5", "space_group": "C2/m", "share_of_atoms": 0.8, "formation_energy_eV_per_atom": -3.697, "structure_is_by_analogy": true}, {"formula": "TlF", "space_group": "Pbcm", "share_of_atoms": 0.2, "formation_energy_eV_per_atom": -1.882, "structure_is_from": "the Materials Project"}], "energy_above_that_mixture_meV_per_atom": 17}, "structure": {"cell": {"a": 6.615, "c": 15.276}, "sites": [["Rb", "6c", 0, 0, 0.257], ["Tl", "3a", 0, 0, 0], ["Sc", "3b", 0, 0, 0.5], ["F", "18f", 0.0558, 0.2723, 0.5766]], "relaxed_in": "r²SCAN", "before_relaxation": {"source": "a calculated one from the Alexandria database", "space_group": "R-3", "cell": {"a": 6.694, "c": 15.664}, "sites": [["Rb", "6c", 0, 0, 0.2581], ["Tl", "3a", 0, 0, 0], ["Sc", "3b", 0, 0, 0.5], ["F", "18f", 0.0551, 0.272, 0.5757]]}}, "notes_on_the_results": {"notes": ["Through its 6 F, Tl shares corners with 6 Sc. Through its 6 F, Sc shares corners with 6 Tl. That count leaves out Rb.", "Another structure of this formula, one from the Materials Project in space group Fm-3m, lies 24 meV per atom above the crystal.", "No moments survive from a start with parallel spins.", "The band gap is direct, at the zone-boundary point k = (0, 0, 1.5). The valence bands are as high at the zone-boundary point k = (0.5, 0, 0.5), to within 0.01 eV. Here k is in the reciprocal axes of the conventional cell."]}, "run_times": {"relaxation_and_ground_state": ["The learned potential PET-MAD, first guess at the structure, which DFT may not use (10 atoms): 14 s on 4 vCPUs (Intel Xeon).", "Our DFT code, r²SCAN single point, 3 runs (10 atoms): from 4 s (3×3×3 k-mesh) to 10 s (6×6×6 k-mesh) on 4 vCPUs (Intel Xeon), summing to 22 s.", "Our DFT code, r²SCAN relaxation (10 atoms, 4×4×4 k-mesh, 5 steps): 13 s on 4 vCPUs (Intel Xeon).", "Our DFT code, r²SCAN single point with band energies, 2 runs (10 atoms, 4×4×4 k-mesh): 9 s (bands at 34 k-points) and 10 s (bands at 80 k-points) on 4 vCPUs (Intel Xeon).", "Our DFT code, r²SCAN+SOC single point with band energies (10 atoms, 3×3×3 k-mesh, bands at 10 k-points): 9 s on 4 vCPUs (Intel Xeon).", "Our DFT code, r²SCAN+SOC single point with band energies (10 atoms, 3×3×3 k-mesh, with a search for the band edges over many further k-points): 5 s on 16 vCPUs (AMD EPYC).", "Together these used 6.5 vCPU-minutes."]}}